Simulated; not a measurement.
{"formula": "La8Ir5Pt", "space_group": "I-4", "property": "Mössbauer parameters", "of": {"nucleus": "193Ir"}, "method": {"name": "r²SCAN", "program": "dft", "known_error": "These runs use's own PAW data, which differ from the ground state's."}, "notes": ["Spin–orbit coupling is left out, which can move the gradients at and beside Ir and Pt. In our tests it moved some heavy elements' by next to nothing, and Bi's in Bi₂Se₃ by over half."], "values": {"sites": {"Ir1": {"isomer_shift_mm_per_s": 2.91, "quadrupole_splitting_mm_per_s": -3.93, "Vzz_1e21_V_per_m2": -25.5, "asymmetry": 0, "Vzz_axis": "along c"}, "Ir2": {"isomer_shift_mm_per_s": 2.95, "quadrupole_splitting_mm_per_s": -4.19, "Vzz_1e21_V_per_m2": -27.0, "asymmetry": 0.14, "Vzz_axis": "at right angles to c"}}, "mean_isomer_shift_mm_per_s": 2.94}, "structure": {"cell": {"a": 9.049, "c": 8.961}, "sites": [["La", "8g", 0.0559, 0.3045, 0.9296], ["La", "8g", 0.0592, 0.1883, 0.3209], ["Ir", "2a", 0, 0, 0], ["Ir", "8g", 0.1287, 0.2478, 0.6244], ["Pt", "2c", 0, 0.5, 0.25]], "relaxed_in": "r²SCAN", "starting_structure": "a calculated one from the Alexandria database"}, "ground_state": {"method": "r²SCAN", "program": "dft", "energy_above_hull_meV_per_atom": 0, "magnetic_order": "none"}, "notes_on_the_results": {"notes": ["The parameters are for atoms at rest. Velocities are for the γ ray of 73 keV. The splitting has the sign of eQVzz, for the ground level's tabulated quadrupole moment Q of +751 mb (Stone, IAEA, INDC(NDS)-0833, 2021). A site's number counts its element's sites in the structure's order.", "By Löwdin's projections in the DFT code, Ir1's d orbitals hold 8.18 electrons, and dxy + dx²−y² − (dxz + dyz)/2 − dz² is −0.05, with z along the axis of Vzz; Ir2's d orbitals hold 8.18 electrons, and dxy + dx²−y² − (dxz + dyz)/2 − dz² is −0.06, with z along the axis of Vzz. These counts move charge from anions to cations, so they compare only between sites with like neighbours, and to about 0.03 electron. A positive imbalance makes Vzz more positive, but uneven p orbitals, which aren't counted, often outweigh it.", "The isomer shift is against Ir metal, from the density at the nucleus by a straight line that is fitted to the measured shifts of 7 sites. So few sites make the known error itself unsure, and five of them are complex ions, which we calculated in salts of our own choice."]}, "run_times": {"this_property": ["r²SCAN single point with electric field gradients (14 atoms, 500 k-points): 3.2 min on 4 vCPUs (Intel Xeon).", "r²SCAN single point with electric field gradients on a coarser k-mesh as a check (14 atoms, 256 k-points): 56 s on 4 vCPUs (Intel Xeon).", "r²SCAN single point (14 atoms, 256 k-points): 25 s on 16 vCPUs (AMD EPYC).", "Together these used 23 vCPU-minutes."]}}